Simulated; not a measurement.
{"formula": "YMnCoP2", "space_group": "I-4m2", "property": "orbital make-up of the electronic states", "method": {"name": "r²SCAN, with Löwdin's projections of the states", "program": "our DFT code", "known_error": "In our tests on 61 crystals, our DFT code and VASP agreed within 0.05 eV on a centre and 1 point on a share nine times in ten, but another choice of orbitals often changes a share by 10 to 60% of itself, and typically moves a centre by 0.1 eV, or by 0.3 for an early metal's d and 0.7 for a metal's p."}, "notes": ["Our DFT code projects the states on free atoms' orbitals, made orthogonal by Löwdin's method, and our own script averages over energy, so counts and shares are approximate.", "A shell's centre is the mean energy of the middle 80% of its filled states, over all its element's atoms, and its marks are the means around their 10% and 90% points. Its count includes its share of the bonds, so a formally empty shell has one too.", "Energies are from the Fermi level, and states are counted down to −12 eV, or −17 for Y 4d and P 3p. A shell may have gaps between its marks, so its centre is a mean and needn't be a level. Weight in a distant band can pull a mark far out, and the centre too.", "Densities of states are of both spins, and are converged to about 5%, except beside narrow peaks and in dips. Those at the Fermi level are averaged over about 0.1 eV, so beside a steep edge they take in its tail.", "The rest of the states lies in shells that aren't named, such as most elements' outer s, or in no orbital, as between the atoms. Most metals' empty p shells aren't projected on, so their neighbours' counts and shares take in part of that weight.", "The d shell of Y is wide enough to take in part of the neighbours' states, so its weight in the filled states and at the Fermi level can be too high.", "The remaining notes are on the crystal's structure and ground state.", "r²SCAN puts the magnetic metals Cr, Fe and Co too low in energy beside many of their compounds, so one that has been made can seem unstable, most of all where that element is among its competing phases."], "values": {"filled_shells": {"Y 4d": {"electrons_per_atom": 2.3, "centre_eV": null, "lower_mark_eV": null, "upper_mark_eV": -0.6}, "Mn 3d": {"electrons_per_atom": 6.2, "centre_eV": -1.99, "lower_mark_eV": -5.0, "upper_mark_eV": -0.6}, "Co 3d": {"electrons_per_atom": 8.0, "centre_eV": -2.4, "lower_mark_eV": -4.9, "upper_mark_eV": -0.9}, "P 3p": {"electrons_per_atom": 3.6, "centre_eV": -5.15, "lower_mark_eV": -7.0, "upper_mark_eV": -3.1}}, "states_at_the_fermi_level_per_eV_per_atom": 0.36, "mean_states_per_eV_per_atom_in_ranges_from_the_fermi_level": {"−1.5 to 0 eV": 0.81, "−0.3 to 0 eV": 0.4, "0 to 0.3 eV": 0.36, "0 to 1.5 eV": 0.62}, "shares_at_the_fermi_level_percent": {"Mn 3d": 40, "Co 3d": 20, "Y 4d": 18, "P 3p": 10, "the rest": 12}, "states_at_the_fermi_level_per_eV_per_atom_of_its_element": {"Y 4d": 0.32, "Mn 3d": 0.71, "Co 3d": 0.37, "P 3p": 0.087}}, "structure": {"cell": {"a": 3.807, "c": 9.597}, "sites": [["Y", "2a", 0, 0, 0], ["Mn", "2c", 0, 0.5, 0.25], ["Co", "2d", 0, 0.5, 0.75], ["P", "4e", 0, 0, 0.3657]], "relaxed_in": "r²SCAN", "starting_structure": "a calculated one from the Alexandria database"}, "ground_state": {"method": "r²SCAN", "program": "our DFT code", "energy_above_hull_meV_per_atom": 181, "magnetic_order": "none"}, "notes_on_the_results": {"notes": ["Part of Y 4d lies far down, among the s bands, which pull its lower mark down to −10.3 eV, and can pull its centre too, which comes out at −3.55 eV, so neither is given as a value.", "Within 1.5 eV of the Fermi level the density of states, per eV and atom and averaged over about 0.1 eV, is highest (1.43) at −1.05 eV. It stays above half of that from −1.33 to −0.63 eV. Within 1.5 eV of the Fermi level it is lowest (0.30) at +0.35 eV."]}, "run_times": {"this_property": ["Our DFT code, r²SCAN single point with density of states (5 atoms, 10×10×10 k-mesh, 19×19×19 k-mesh for the density of states): 47 s on 4 vCPUs (AMD EPYC)."]}}